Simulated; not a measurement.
{"material": "ScSi on diamond(111)", "family": "contacts to diamond", "design": {"semiconductor": "diamond", "face": "(111)", "contact": "ScSi", "termination": null}, "name": "ScSi on diamond(111)", "semiconductor": "diamond", "semiconductor_face": "(111)", "contact": "ScSi", "contact_structure": "CrB type", "contact_space_group": "Cmcm", "spin": "none, so any magnetic order is left out", "terminating_element": null, "segregated_element": null, "method": "Periodic cells of alternating semiconductor and contact, each with two interfaces and its own orientation of the contact, which takes the strain. The learned potential PET-MAD chose each cell's endings and arrangement. Our DFT code then relaxed all but the semiconductor's middle in r²SCAN (PAW, 480 eV). A barrier joins r²SCAN's Fermi level to the bulk's HSE06 band edges through the electrostatic potential in that middle, with spin–orbit coupling in the valence edge. It and the interface energy are means of the cell's two interfaces. The interface energy is against the bulk semiconductor and the strained contact, whose strain energy is the learned potential's, at the chemical potentials given, and against the pure element for any added atoms. A relaxation has settled once its forces are under 0.12 eV/Å and the next step promises under 0.03 eV, or once they are under 0.35 eV/Å and two steps have gained under 0.03 eV.", "check_against_measurements": {"summary": "This method failed its comparison with measurements on such contacts. Against published hole barriers of 38 contacts on bare or terminated diamond, it was 0.62 eV off (root mean square), and 0.31 eV too high on average. The difference between two contacts or terminations was 0.66 eV off, which ties with the 0.67 eV of predicting none. Compounds and interface energies are unchecked. That comparison came before terminated faces were made to keep their order, and a rerun of most of those cases was no better. The calculated gap is 5.30 eV, against a measured 5.47 (as quoted by Baumann and Nemanich, Journal of Applied Physics 83, 2072, 1998). So these values are this method's, and aren't known to be a real contact's.", "properties": {}}, "notes": ["with one cell, the barrier is that of the arrangement found, and another search could give a different one", "every interface is clean and at 0 K; the search lets the outer 3 to 4 Å of each crystal mix, which for a reactive metal can take up most or all of the contact, as that may be only 11 Å thick", "the search is short and can miss the lowest arrangement, and the barriers have no image lowering or band bending", "the k-mesh is shifted to leave out the zone's centre, so states at a band's very edge aren't sampled; a negative barrier means that the Fermi level lies in the band, and its size is rough", "VASP supplied the band edges' small steps from the k-mesh to the true extrema, and the spin–orbit shift"], "caution": "Some of these results are doubtful; see the notes after them.", "electron_barrier_eV": 4.08, "hole_barrier_eV": 1.21, "hse06_band_gap_eV": 5.3, "interface_energy_J_per_m2": 3.22, "values_are": "means over the cells", "cells_without_a_result": 0, "barrier_standard_error_eV": 0.14, "barrier_standard_error_is": "from the 0.14 eV by which such a contact's cells usually scatter", "chemical_potentials_against_the_elements_eV": {"C": 0.0, "Sc": -0.89, "Si": -0.89}, "cells": [{"contact_face": "(001)", "contact_strains_percent": [-0.9, -6.5], "area_angstrom2": 54.9, "formula": "C181Sc25Si24", "electron_barrier_eV": 4.08, "hole_barrier_eV": 1.21, "interface_energy_J_per_m2": 3.22, "k_mesh": [6, 4, 1], "largest_force_eV_per_angstrom": 0.376, "relaxation_settled": false, "thickest_mixed_layer_angstrom": 0.0, "contact_atoms": 49, "contact_atoms_over_3.6_angstrom_from_the_semiconductors": 34, "structure_from_the_learned_potential": {"lattice_angstrom": [[-5.035, 0.0, 0.0], [-1.259, -10.902, 0.0], [-0.435, -1.197, 34.425]], "species": ["Sc", "Si", "Si", "Sc", "Sc", "Si", "Sc", "Sc", "Si", "Sc", "Si", "Si", "C", "C", "C", "C", "C", "C", "C", "C", "C", "C", "C", "C", "C", "C", "C", "C", "C", "C", "C", "C", "C", "C", "C", "C", "C", "C", "C", "C", "C", "C", "C", "C", "C", "C", "C", "C", "C", "C", "C", "C", "C", "C", "C", "C", "C", "C", "C", "C", "C", "C", "C", "C", "C", "C", "C", "C", "C", "C", "C", "C", "C", "C", "C", "C", "C", "C", "C", "C", "C", "C", "C", "C", "C", "C", "C", "C", "C", "C", "C", "C", "C", "C", "C", "C", "C", "C", "C", "C", "C", "C", "C", "C", "C", "C", "C", "C", "C", "C", "C", "C", "C", "C", "C", "C", "C", "C", "C", "C", "C", "C", "C", "C", "C", "C", "C", "C", "C", "C", "C", "C", "C", "C", "C", "C", "C", "C", "C", "C", "C", "C", "C", "C", "C", "C", "C", "C", "C", "C", "C", "C", "C", "C", "C", "C", "C", "C", "C", "C", "C", "C", "C", "C", "C", "C", "C", "C", "C", "C", "C", "C", "C", "C", "C", "C", "C", "C", "C", "C", "C", "C", "C", "C", "C", "C", "C", "C", "C", "C", "C", "C", "C", "Sc", "Si", "Si", "Sc", "Sc", "Sc", "Si", "Si", "Sc", "Si", "Sc", "Si", "Sc", "Si", "Si", "Si", "Sc", "Sc", "Sc", "Sc", "Sc", "Sc", "Si", "Si", "Si", "Si", "Si", "Si", "Sc", "Sc", "Sc", "Sc", "Sc", "Sc", "Si", "Si", "Si"], "cartesian_positions_angstrom": [[-1.311, -0.95, -12.37], [-3.739, -2.062, -12.382], [-2.462, -5.597, -12.38], [-5.044, -4.573, -12.357], [-3.865, -8.125, -12.276], [-1.261, -9.324, -12.23], [-1.283, -7.109, -10.425], [-2.55, -3.517, -10.425], [-2.774, -9.72, -10.387], [-3.814, -0.353, -10.366], [-3.876, -6.038, -10.31], [-5.108, -2.732, -10.174], [-3.719, -7.97, -10.027], [-2.533, -1.456, -8.529], [-2.541, -5.806, -8.5], [-2.507, -10.148, -8.486], [-3.783, -8.002, -8.489], [-5.011, -5.847, -8.484], [-5.031, -1.468, -8.48], [-1.228, -3.601, -8.472], [-3.801, -3.622, -8.447], [-5.031, -10.164, -8.446], [-1.251, -8.004, -8.417], [-1.249, -5.08, -8.059], [-1.27, -0.734, -8.058], [-2.521, -2.888, -8.016], [-3.768, -0.729, -8.006], [-3.785, -5.077, -7.968], [-2.509, -7.262, -7.971], [-3.784, -9.45, -7.966], [-5.037, -7.272, -7.956], [-1.243, -9.44, -7.962], [-5.031, -2.895, -7.906], [-1.255, -5.087, -6.433], [-1.26, -0.717, -6.439], [-3.772, -9.438, -6.415], [-2.513, -2.9, -6.42], [-3.772, -0.728, -6.418], [-3.779, -5.088, -6.408], [-2.523, -7.259, -6.406], [-1.261, -9.447, -6.4], [-5.03, -7.267, -6.401], [-5.031, -2.899, -6.387], [-3.774, -10.895, -5.918], [-2.518, -4.356, -5.925], [-1.256, -10.902, -5.912], [-1.258, -2.17, -5.916], [-1.259, -6.535, -5.912], [-3.77, -2.176, -5.904], [-5.036, -4.357, -5.908], [-2.519, -8.717, -5.899], [-5.033, -8.719, -5.895], [-3.778, -6.536, -5.897], [-2.513, 0.004, -4.371], [-1.262, -2.176, -4.371], [0.001, -0.001, -4.364], [-2.513, -4.358, -4.375], [-3.773, -2.182, -4.362], [-1.257, -6.532, -4.364], [-3.777, -6.534, -4.362], [-2.516, -8.716, -4.361], [-5.037, -4.361, -4.365], [-5.034, -8.714, -4.357], [-5.037, -1.453, -3.854], [-2.515, -1.448, -3.855], [-5.032, -10.17, -3.859], [-1.26, -7.986, -3.853], [-2.516, -10.172, -3.855], [-3.773, -7.986, -3.852], [-5.034, -5.81, -3.851], [-2.519, -5.81, -3.855], [-3.772, -3.636, -3.856], [-1.26, -3.631, -3.858], [-5.036, -1.454, -2.313], [-2.518, -1.454, -2.313], [-5.036, -10.175, -2.313], [-1.259, -7.995, -2.313], [-2.518, -10.175, -2.313], [-3.777, -7.995, -2.313], [-5.036, -5.814, -2.313], [-2.518, -5.814, -2.313], [-3.777, -3.634, -2.313], [-1.259, -3.634, -2.313], [-3.777, -0.727, -1.799], [-1.259, -0.727, -1.799], [-3.777, -9.448, -1.799], [-5.036, -7.268, -1.799], [-1.259, -9.448, -1.799], [-2.518, -7.268, -1.799], [-3.777, -5.088, -1.799], [-1.259, -5.088, -1.799], [-2.518, -2.907, -1.799], [-5.036, -2.907, -1.799], [-3.777, -0.727, -0.257], [-1.259, -0.727, -0.257], [-3.777, -9.448, -0.257], [-5.036, -7.268, -0.257], [-1.259, -9.448, -0.257], [-2.518, -7.268, -0.257], [-3.777, -5.088, -0.257], [-1.259, -5.088, -0.257], [-2.518, -2.907, -0.257], [-5.036, -2.907, -0.257], [-3.777, -10.902, 0.257], [-1.259, -10.902, 0.257], [-2.518, -8.722, 0.257], [-3.777, -6.541, 0.257], [-5.036, -8.722, 0.257], [-1.259, -6.541, 0.257], [-2.518, -4.361, 0.257], [-5.036, -4.361, 0.257], [-1.259, -2.18, 0.257], [-3.777, -2.18, 0.257], [-3.777, -10.902, 1.799], [-1.259, -10.902, 1.799], [-2.518, -8.722, 1.799], [-3.777, -6.541, 1.799], [-5.036, -8.722, 1.799], [-1.259, -6.541, 1.799], [-2.518, -4.361, 1.799], [-5.036, -4.361, 1.799], [-1.259, -2.18, 1.799], [-3.777, -2.18, 1.799], [-2.518, -10.175, 2.313], [-5.036, -10.175, 2.313], [-1.259, -7.995, 2.313], [-2.518, -5.814, 2.313], [-3.777, -7.995, 2.313], [-5.036, -5.814, 2.313], [-1.259, -3.634, 2.313], [-3.777, -3.634, 2.313], [-5.036, -1.454, 2.313], [-2.518, -1.454, 2.313], [-2.519, -10.182, 3.852], [-5.031, -10.174, 3.851], [-1.259, -7.996, 3.85], [-2.524, -5.812, 3.858], [-3.781, -7.994, 3.857], [-5.036, -5.816, 3.858], [-1.263, -3.631, 3.858], [-3.778, -3.636, 3.855], [-5.038, -1.457, 3.858], [-2.52, -1.458, 3.85], [-1.259, -9.449, 4.358], [-2.518, -7.27, 4.367], [-3.773, -9.452, 4.366], [-5.039, -7.267, 4.366], [-3.772, -0.731, 4.367], [-1.267, -0.734, 4.361], [-1.26, -5.08, 4.374], [-5.033, -2.911, 4.376], [-2.524, -2.906, 4.374], [-3.781, -5.083, 4.378], [-1.267, -9.45, 5.892], [-2.524, -7.269, 5.911], [-5.039, -7.272, 5.901], [-3.777, -9.451, 5.904], [-1.265, -0.731, 5.907], [-3.778, -0.728, 5.916], [-1.266, -5.085, 5.922], [-5.037, -2.91, 5.926], [-3.788, -5.083, 5.923], [-2.533, -2.902, 5.927], [-5.042, 0.0, 6.389], [-5.038, -8.727, 6.403], [-2.519, -8.725, 6.407], [-1.259, -6.545, 6.42], [-3.783, -6.542, 6.414], [-2.516, 0.004, 6.427], [-2.534, -4.357, 6.434], [-5.041, -4.359, 6.44], [-1.262, -2.184, 6.423], [-3.792, -2.177, 6.448], [-0.002, -0.007, 7.913], [-1.268, -6.536, 7.967], [-5.034, -8.737, 7.958], [-2.53, -8.728, 7.963], [-3.781, -6.549, 7.989], [-5.053, -4.355, 8.018], [-2.523, -4.357, 8.014], [-1.269, -2.181, 8.024], [-2.515, -0.026, 8.039], [-3.786, -2.156, 8.051], [-1.261, -8.003, 8.445], [-5.039, -5.828, 8.484], [-2.492, -10.174, 8.455], [-5.06, -10.188, 8.456], [-2.519, -5.819, 8.492], [-5.059, -1.419, 8.472], [-3.782, -8.023, 8.484], [-1.275, -3.628, 8.527], [-2.521, -1.461, 8.519], [-3.796, -3.621, 8.528], [-1.168, -5.113, 10.356], [-6.286, -10.624, 10.16], [-1.214, -7.986, 10.316], [-3.708, -6.605, 10.318], [-1.388, -2.086, 10.443], [-3.862, -9.552, 10.469], [-3.794, -3.613, 10.542], [-5.548, -3.668, 12.669], [-4.122, -1.184, 12.513], [-1.66, -0.11, 12.575], [-1.717, -8.416, 12.791], [-4.248, -7.366, 12.814], [-2.992, -4.777, 12.861], [-4.177, -3.129, 14.557], [-1.575, -10.513, 14.521], [-2.874, -6.834, 14.669], [-1.717, -2.064, 14.557], [-4.178, -9.437, 14.582], [-5.484, -5.715, 14.61], [-3.001, -4.773, 16.472], [-4.227, -1.158, 16.485], [-1.698, -8.499, 16.488], [-5.603, -3.679, 16.467], [-1.778, -0.104, 16.483], [-4.311, -7.381, 16.487], [-4.173, -3.179, 18.337], [-1.632, -10.482, 18.381], [-2.886, -6.85, 18.33], [-1.734, -2.098, 18.367], [-4.23, -9.404, 18.363], [-5.493, -5.742, 18.31], [-2.986, -4.814, 20.168], [-4.259, -1.184, 20.256], [-1.721, -8.456, 20.238], [-5.595, -3.743, 20.199], [-1.826, -0.077, 20.272], [-4.325, -7.357, 20.195]]}, "structure_relaxed_in_r2scan": {"lattice_angstrom": [[-5.035, 0.0, 0.0], [-1.259, -10.902, 0.0], [-0.493, -1.563, 34.316]], "species": ["Sc", "Si", "Si", "Sc", "Sc", "Si", "Sc", "Sc", "Si", "Sc", "Si", "Si", "C", "C", "C", "C", "C", "C", "C", "C", "C", "C", "C", "C", "C", "C", "C", "C", "C", "C", "C", "C", "C", "C", "C", "C", "C", "C", "C", "C", "C", "C", "C", "C", "C", "C", "C", "C", "C", "C", "C", "C", "C", "C", "C", "C", "C", "C", "C", "C", "C", "C", "C", "C", "C", "C", "C", "C", "C", "C", "C", "C", "C", "C", "C", "C", "C", "C", "C", "C", "C", "C", "C", "C", "C", "C", "C", "C", "C", "C", "C", "C", "C", "C", "C", "C", "C", "C", "C", "C", "C", "C", "C", "C", "C", "C", "C", "C", "C", "C", "C", "C", "C", "C", "C", "C", "C", "C", "C", "C", "C", "C", "C", "C", "C", "C", "C", "C", "C", "C", "C", "C", "C", "C", "C", "C", "C", "C", "C", "C", "C", "C", "C", "C", "C", "C", "C", "C", "C", "C", "C", "C", "C", "C", "C", "C", "C", "C", "C", "C", "C", "C", "C", "C", "C", "C", "C", "C", "C", "C", "C", "C", "C", "C", "C", "C", "C", "C", "C", "C", "C", "C", "C", "C", "C", "C", "C", "C", "C", "C", "C", "C", "C", "Sc", "Si", "Si", "Sc", "Sc", "Sc", "Si", "Si", "Sc", "Si", "Sc", "Si", "Sc", "Si", "Si", "Si", "Sc", "Sc", "Sc", "Sc", "Sc", "Sc", "Si", "Si", "Si", "Si", "Si", "Si", "Sc", "Sc", "Sc", "Sc", "Sc", "Sc", "Si", "Si", "Si"], "cartesian_positions_angstrom": [[-1.132, -0.595, -12.474], [-3.59, -1.738, -12.354], [-2.219, -5.348, -12.23], [-4.845, -4.264, -12.168], [-3.556, -7.962, -12.22], [-0.975, -9.057, -12.298], [-1.002, -7.049, -10.389], [-2.511, -3.236, -10.314], [-2.32, -9.571, -10.371], [-3.361, 0.026, -10.395], [-3.616, -5.955, -10.239], [-5.231, -1.9, -10.472], [-3.662, -7.965, -10.042], [-2.532, -1.461, -8.518], [-2.552, -5.834, -8.496], [-2.522, -10.155, -8.476], [-3.772, -8.014, -8.492], [-5.013, -5.84, -8.485], [-5.03, -1.478, -8.513], [-1.253, -3.626, -8.468], [-3.79, -3.658, -8.434], [-5.071, -10.157, -8.418], [-1.274, -8.022, -8.421], [-1.26, -5.091, -8.076], [-1.269, -0.741, -8.048], [-2.525, -2.912, -7.998], [-3.785, -0.736, -8.002], [-3.786, -5.092, -7.957], [-2.522, -7.283, -7.952], [-3.794, -9.458, -7.966], [-5.041, -7.28, -7.973], [-1.265, -9.447, -7.943], [-5.034, -2.927, -7.997], [-1.264, -5.099, -6.444], [-1.259, -0.724, -6.45], [-3.781, -9.442, -6.414], [-2.519, -2.912, -6.413], [-3.778, -0.735, -6.425], [-3.785, -5.102, -6.41], [-2.531, -7.266, -6.41], [-1.27, -9.445, -6.401], [-5.034, -7.277, -6.407], [-5.038, -2.914, -6.422], [-3.778, -10.9, -5.926], [-2.523, -4.37, -5.929], [-1.262, -10.903, -5.914], [-1.258, -2.177, -5.935], [-1.262, -6.545, -5.918], [-3.782, -2.187, -5.925], [-5.042, -4.368, -5.918], [-2.528, -8.72, -5.895], [-5.038, -8.726, -5.898], [-3.785, -6.548, -5.889], [-2.521, -0.008, -4.375], [-1.258, -2.184, -4.379], [-0.0, -0.006, -4.368], [-2.519, -4.363, -4.373], [-3.779, -2.176, -4.376], [-1.264, -6.544, -4.368], [-3.783, -6.544, -4.353], [-2.523, -8.728, -4.358], [-5.039, -4.359, -4.366], [-5.04, -8.722, -4.359], [-5.04, -1.455, -3.855], [-2.515, -1.458, -3.859], [-5.036, -10.179, -3.858], [-1.264, -7.997, -3.848], [-2.522, -10.187, -3.856], [-3.78, -7.996, -3.848], [-5.042, -5.813, -3.855], [-2.521, -5.816, -3.854], [-3.776, -3.626, -3.861], [-1.262, -3.635, -3.858], [-5.036, -1.454, -2.313], [-2.518, -1.454, -2.313], [-5.036, -10.175, -2.313], [-1.259, -7.995, -2.313], [-2.518, -10.175, -2.313], [-3.777, -7.995, -2.313], [-5.036, -5.814, -2.313], [-2.518, -5.814, -2.313], [-3.777, -3.634, -2.313], [-1.259, -3.634, -2.313], [-3.777, -0.727, -1.799], [-1.259, -0.727, -1.799], [-3.777, -9.448, -1.799], [-5.036, -7.268, -1.799], [-1.259, -9.448, -1.799], [-2.518, -7.268, -1.799], [-3.777, -5.088, -1.799], [-1.259, -5.088, -1.799], [-2.518, -2.907, -1.799], [-5.036, -2.907, -1.799], [-3.777, -0.727, -0.257], [-1.259, -0.727, -0.257], [-3.777, -9.448, -0.257], [-5.036, -7.268, -0.257], [-1.259, -9.448, -0.257], [-2.518, -7.268, -0.257], [-3.777, -5.088, -0.257], [-1.259, -5.088, -0.257], [-2.518, -2.907, -0.257], [-5.036, -2.907, -0.257], [-3.777, -10.902, 0.257], [-1.259, -10.902, 0.257], [-2.518, -8.722, 0.257], [-3.777, -6.541, 0.257], [-5.036, -8.722, 0.257], [-1.259, -6.541, 0.257], [-2.518, -4.361, 0.257], [-5.036, -4.361, 0.257], [-1.259, -2.18, 0.257], [-3.777, -2.18, 0.257], [-3.777, -10.902, 1.799], [-1.259, -10.902, 1.799], [-2.518, -8.722, 1.799], [-3.777, -6.541, 1.799], [-5.036, -8.722, 1.799], [-1.259, -6.541, 1.799], [-2.518, -4.361, 1.799], [-5.036, -4.361, 1.799], [-1.259, -2.18, 1.799], [-3.777, -2.18, 1.799], [-2.518, -10.175, 2.313], [-5.036, -10.175, 2.313], [-1.259, -7.995, 2.313], [-2.518, -5.814, 2.313], [-3.777, -7.995, 2.313], [-5.036, -5.814, 2.313], [-1.259, -3.634, 2.313], [-3.777, -3.634, 2.313], [-5.036, -1.454, 2.313], [-2.518, -1.454, 2.313], [-2.515, -10.174, 3.854], [-5.041, -10.174, 3.852], [-1.261, -7.994, 3.852], [-2.52, -5.811, 3.857], [-3.778, -7.995, 3.851], [-5.04, -5.81, 3.858], [-1.268, -3.626, 3.857], [-3.778, -3.636, 3.857], [-5.041, -1.449, 3.858], [-2.518, -1.454, 3.859], [-1.259, -9.445, 4.362], [-2.521, -7.265, 4.362], [-3.778, -9.453, 4.361], [-5.036, -7.266, 4.367], [-3.778, -0.725, 4.369], [-1.265, -0.723, 4.374], [-1.265, -5.075, 4.367], [-5.037, -2.906, 4.366], [-2.527, -2.906, 4.374], [-3.779, -5.087, 4.376], [-1.259, -9.447, 5.898], [-2.514, -7.268, 5.903], [-5.038, -7.269, 5.906], [-3.774, -9.454, 5.905], [-1.265, -0.717, 5.921], [-3.776, -0.729, 5.924], [-1.263, -5.08, 5.913], [-5.042, -2.905, 5.924], [-3.782, -5.088, 5.926], [-2.524, -2.907, 5.93], [-5.036, 0.003, 6.407], [-5.032, -8.726, 6.407], [-2.519, -8.726, 6.41], [-1.259, -6.534, 6.406], [-3.775, -6.55, 6.414], [-2.52, 0.006, 6.437], [-2.527, -4.361, 6.432], [-5.041, -4.358, 6.428], [-1.264, -2.168, 6.419], [-3.786, -2.179, 6.439], [-0.002, -0.01, 7.949], [-1.254, -6.54, 7.944], [-5.04, -8.725, 7.958], [-2.512, -8.729, 7.966], [-3.773, -6.548, 7.98], [-5.036, -4.352, 8.008], [-2.528, -4.351, 8.012], [-1.27, -2.165, 8.002], [-2.52, -0.011, 8.054], [-3.783, -2.17, 8.04], [-1.259, -7.989, 8.414], [-5.034, -5.828, 8.467], [-2.485, -10.175, 8.48], [-5.066, -10.168, 8.487], [-2.507, -5.825, 8.468], [-5.04, -1.435, 8.456], [-3.773, -8.026, 8.478], [-1.266, -3.604, 8.483], [-2.532, -1.452, 8.496], [-3.792, -3.623, 8.508], [-1.219, -5.021, 10.203], [-6.214, -10.43, 10.311], [-1.243, -7.921, 10.291], [-3.734, -6.572, 10.312], [-1.337, -1.966, 10.366], [-3.804, -9.495, 10.505], [-3.711, -3.57, 10.583], [-5.406, -3.762, 12.526], [-4.061, -1.235, 12.424], [-1.641, -0.162, 12.56], [-1.552, -8.521, 12.695], [-4.073, -7.457, 12.76], [-2.834, -4.868, 12.817], [-4.025, -3.222, 14.468], [-1.464, -10.588, 14.466], [-2.706, -6.934, 14.582], [-1.56, -2.156, 14.492], [-4.056, -9.5, 14.529], [-5.303, -5.837, 14.54], [-2.855, -4.879, 16.381], [-4.104, -1.263, 16.397], [-1.567, -8.556, 16.411], [-5.449, -3.813, 16.384], [-1.649, -0.184, 16.396], [-4.164, -7.469, 16.438], [-4.0, -3.287, 18.254], [-1.448, -10.526, 18.265], [-2.734, -6.919, 18.292], [-1.541, -2.2, 18.257], [-4.054, -9.445, 18.292], [-5.32, -5.845, 18.256], [-2.868, -4.932, 20.154], [-4.105, -1.263, 20.096], [-1.584, -8.53, 20.209], [-5.457, -3.852, 20.12], [-1.638, -0.158, 20.1], [-4.188, -7.439, 20.201]]}}], "notes_on_the_results": {"notes": ["the relaxation of cell 1 stopped before it had settled, so those values aren't a fully relaxed interface's", "the chemical potentials given are in the middle of the range that the two crystals allow; the search could add or remove atoms at those, as if from a reservoir, and the interface energy includes what that gained; had the two crystals been their only source, with pure elements left over, the same cells would give about 3.3 J/m², or less if those elements reacted in turn"]}, "run_times": ["structure search with the learned potential PET-MAD (230 atoms): 1,046 s on 16 vCPUs (AMD EPYC).", "r²SCAN relaxation in our DFT code (230 atoms): 1,708 s on 16 vCPUs (Intel Xeon).", "r²SCAN single point in our DFT code (230 atoms): 1,482 s on 16 vCPUs (Intel Xeon)."]}